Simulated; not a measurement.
{"formula": "Tl2MgTe2", "space_group": "Ibam", "property": "Bader charges", "method": {"name": "r²SCAN+rVV10, with Bader's analysis of the density", "program": "our DFT code", "known_error": "In our tests on over 100 crystals, our DFT code's and VASP's mean charges of an element differed by 0.01 e in the median, and by about 0.3 e at most, in perchlorates, where our DFT code's match a calculation with all the electrons."}, "notes": ["A Bader charge is not an oxidation state: in a salt it's usually smaller, and in an alloy it also counts how the atoms share the space.", "Our own script averages the atoms' charges, and gives any maximum of the density on a bond between two like atoms of a non-metal or metalloid to those atoms.", "The values leave out spin–orbit coupling.", "The remaining notes are on the crystal's structure and ground state.", "The gap in r²SCAN+rVV10 is typically 20 to 30% too narrow, by our tests.", "With spin–orbit coupling a gap in r²SCAN+rVV10 is usually too narrow, so it needn't be nearer the real one than the gap without."], "structure": {"cell": {"a": 7.181, "b": 13.88, "c": 6.901}, "sites": [["Tl", "8j", 0.1719, 0.3565, 0], ["Mg", "4a", 0, 0, 0.25], ["Te", "8j", 0.2117, 0.1156, 0]], "relaxed_in": "r²SCAN+rVV10", "starting_structure": "a calculated one from the Alexandria database"}, "values": {"mean_charges_e": {"Tl": 0.43, "Mg": 1.59, "Te": -1.23}, "mean_basin_volumes_Å3": {"Tl": 34.1, "Mg": 6.9, "Te": 48.4}}, "ground_state": {"method": "r²SCAN+rVV10", "program": "our DFT code", "energy_above_hull_meV_per_atom": 49, "magnetic_order": "none"}, "run_times": {"this_property": ["Our DFT code, r²SCAN+rVV10 single point with Bader charges (10 atoms, 128 k-points): 56 s on 4 vCPUs (Intel Xeon)."]}}